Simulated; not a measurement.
{"material": "amorphous Si₀.₇Y₀.₃O₁.₈₅ on GaAs", "family": "amorphous insulators on silicon, germanium and other cubic channels", "design": {"channel": "GaAs", "host": "Si", "guest": "Y", "share": 0.3, "nitrogen": 0}, "what": "one cell of amorphous Si₀.₇Y₀.₃O₁.₈₅", "formula": "Y12O74Si28", "method": "Quenched from the melt with the learned potential PET-MAD, which also gave the vibrations, and relaxed with its cell in r²SCAN (our DFT code). The gap with vibrations is from one snapshot, so its difference from the gap at rest is noisy. A gap is at Γ. It passes over one filled level for every 20 anions, and up to as many empty ones that are spread over fewer than ten atoms. The optical permittivity is from r²SCAN in VASP.", "check_against_measurements": {"summary": "This method failed its check, against internal photoemission from one group on 12 channels and photoemission from seven groups on silicon. Between channels, a change in the insulator's conduction edge over the channel's valence edge was 0.68 eV off (root mean square), where 0.5 was allowed and predicting no change gives 0.70. A change of insulator was 0.69 eV off for electrons, against 0.64, and 0.87 for holes, against 0.92. Without silica, both were about twice as far off as predicting no change. Against internal photoemission, the conduction edges of insulators other than silica lay 0.5 eV too low on silicon, on average, and 0.5 eV too high on germanium. Barriers for holes were 0.7 eV too high on average, and Al₂O₃'s and HfO₂'s on silicon 0.9 to 2.3 eV too high. Nine of the alloy channels weren't compared, SiGe among them. The channel's gap, which the barrier for electrons subtracts, is unchecked, as are the density, the permittivity and the bonds.", "properties": {}}, "caveats": ["By our own rule, a cell is partly crystallised if its cations' strongest Bragg peak is over half a perfect crystal's. Glassy ones have 0.15 to 0.4 of it, and some lie between.", "The hybrid's gaps of these glasses can miss those of real films by about 2 eV either way. Silica's is 9.9 eV against a measured 8.9 (Afanas'ev and Stesmans, 2000)."], "quench_ps": 14.1, "partly_crystallised": false, "density_g_cm3": 3.215, "optical_permittivity_zz": 2.641, "gap_ev": {"r2scan": 5.362, "hse06": 6.444, "dielectric_dependent_pbe0": 8.456, "dielectric_dependent_pbe0_with_vibrations": 8.099}, "cations": {"Si": {"anions_around": 4.036, "median_bond_angstrom": 1.63}, "Y": {"anions_around": 6.583, "median_bond_angstrom": 2.317}}, "largest_force_left_ev_angstrom": 0.056, "structure_from_learned_potential": {"lattice_angstrom": [[11.707, 0.0, 0.0], [0.0, 11.707, 0.0], [0.0, 0.0, 11.707]], "sites_fractional": [["Si", 0.4508, 0.4497, 0.5839], ["O", 0.6848, 0.0907, 0.9936], ["O", 0.6644, 0.5187, 0.3095], ["O", 0.6852, 0.6721, 0.7372], ["O", 0.4829, 0.7629, 0.5639], ["O", 0.7798, 0.6141, 0.1346], ["Si", 0.8457, 0.2778, 0.2633], ["Si", 0.5826, 0.5786, 0.4049], ["O", 0.0275, 0.4059, 0.4223], ["Y", 0.9491, 0.0316, 0.5101], ["O", 0.1381, 0.664, 0.0413], ["O", 0.8828, 0.5816, 0.7367], ["Y", 0.4757, 0.1475, 0.8937], ["Y", 0.8281, 0.7331, 0.5812], ["O", 0.9638, 0.9678, 0.8697], ["O", 0.6012, 0.1862, 0.754], ["O", 0.5368, 0.5351, 0.9159], ["Y", 0.0231, 0.7833, 0.3629], ["O", 0.6998, 0.0777, 0.4397], ["O", 0.5391, 0.0801, 0.2691], ["Si", 0.5901, 0.8108, 0.4939], ["Si", 0.7518, 0.5619, 0.7783], ["O", 0.9078, 0.2418, 0.527], ["O", 0.9554, 0.6288, 0.4712], ["Si", 0.6359, 0.4528, 0.9573], ["Si", 0.1965, 0.6988, 0.167], ["O", 0.4017, 0.4544, 0.1755], ["O", 0.1408, 0.4034, 0.1803], ["O", 0.0409, 0.4821, 0.6287], ["O", 0.33, 0.6696, 0.1709], ["O", 0.3379, 0.1952, 0.26], ["O", 0.0651, 0.195, 0.8302], ["O", 0.5623, 0.504, 0.5186], ["O", 0.1202, 0.1978, 0.4713], ["Si", 0.6739, 0.9563, 0.9536], ["Y", 0.3172, 0.7174, 0.6151], ["O", 0.5658, 0.9001, 0.3931], ["O", 0.9536, 0.2055, 0.3205], ["O", 0.9661, 0.5126, 0.0467], ["Si", 0.0131, 0.2685, 0.4325], ["Si", 0.4299, 0.5826, 0.2094], ["O", 0.1839, 0.0075, 0.0105], ["Y", 0.2995, 0.3277, 0.0951], ["O", 0.7367, 0.9613, 0.2567], ["O", 0.3412, 0.8428, 0.9967], ["O", 0.0874, 0.9841, 0.6372], ["Si", 0.8042, 0.1438, 0.0445], ["Si", 0.8176, 0.9223, 0.1538], ["O", 0.2976, 0.9283, 0.5857], ["O", 0.3818, 0.7967, 0.7736], ["Si", 0.2936, 0.7876, 0.8795], ["Si", 0.1625, 0.911, 0.5459], ["Si", 0.9944, 0.4994, 0.7579], ["Y", 0.6664, 0.0736, 0.6198], ["O", 0.3728, 0.3824, 0.4975], ["Si", 0.8616, 0.5998, 0.0236], ["O", 0.5029, 0.3762, 0.6942], ["O", 0.11, 0.9496, 0.4232], ["Y", 0.3007, 0.2309, 0.437], ["Si", 0.4227, 0.1049, 0.1962], ["Si", 0.636, 0.0095, 0.3391], ["O", 0.2317, 0.4593, 0.9651], ["Si", 0.1747, 0.5784, 0.9375], ["O", 0.8921, 0.8643, 0.4661], ["O", 0.5511, 0.6259, 0.152], ["O", 0.9252, 0.8429, 0.1852], ["O", 0.7782, 0.2128, 0.1623], ["O", 0.74, 0.9298, 0.8306], ["O", 0.6956, 0.2793, 0.5981], ["O", 0.8787, 0.0335, 0.0889], ["O", 0.3301, 0.0688, 0.7694], ["O", 0.286, 0.6454, 0.8809], ["O", 0.1553, 0.7719, 0.5396], ["O", 0.6315, 0.3349, 0.8866], ["O", 0.1808, 0.84, 0.152], ["O", 0.656, 0.4357, 0.0927], ["Si", 0.631, 0.3234, 0.7344], ["O", 0.4581, 0.6042, 0.3475], ["O", 0.7611, 0.5356, 0.9235], ["Y", 0.3864, 0.4649, 0.8413], ["Y", 0.0248, 0.8462, 0.0016], ["O", 0.8588, 0.2129, 0.9391], ["O", 0.5452, 0.9404, 0.9129], ["O", 0.9521, 0.3866, 0.8238], ["O", 0.7633, 0.3092, 0.3714], ["O", 0.0851, 0.5705, 0.8328], ["O", 0.3738, 0.5425, 0.6557], ["O", 0.9043, 0.7128, 0.966], ["O", 0.9077, 0.3865, 0.2067], ["O", 0.4429, 0.1652, 0.0754], ["O", 0.5078, 0.9811, 0.6676], ["O", 0.3773, 0.3007, 0.9134], ["Si", 0.8718, 0.9388, 0.7709], ["Si", 0.7913, 0.3225, 0.5081], ["O", 0.3556, 0.9836, 0.174], ["O", 0.6777, 0.8614, 0.5895], ["O", 0.8472, 0.0368, 0.6727], ["O", 0.654, 0.6946, 0.443], ["Si", 0.0188, 0.4039, 0.1222], ["O", 0.7303, 0.8764, 0.0521], ["Si", 0.6642, 0.5494, 0.1742], ["Si", 0.2696, 0.9283, 0.0825], ["Y", 0.5678, 0.824, 0.7543], ["Si", 0.9808, 0.272, 0.9008], ["O", 0.8362, 0.4525, 0.5291], ["O", 0.9022, 0.8202, 0.7145], ["O", 0.1225, 0.6596, 0.2708], ["O", 0.3912, 0.1281, 0.5511], ["Si", 0.3804, 0.0304, 0.6449], ["O", 0.7084, 0.4433, 0.7284], ["O", 0.1672, 0.8351, 0.8546], ["Y", 0.1444, 0.0346, 0.8189], ["Si", 0.9684, 0.4983, 0.5088], ["O", 0.0329, 0.304, 0.0251]]}, "structure_after_r2scan": {"lattice_angstrom": [[11.59, 0.257, -0.48], [0.257, 12.012, 0.085], [-0.48, 0.085, 11.294]], "sites_fractional": [["Si", 0.446, 0.4554, 0.5769], ["O", 0.697, 0.1021, 0.9874], ["O", 0.6683, 0.5091, 0.333], ["O", 0.6631, 0.6711, 0.7584], ["O", 0.4761, 0.7785, 0.5373], ["O", 0.7899, 0.5894, 0.164], ["Si", 0.852, 0.2649, 0.2832], ["Si", 0.586, 0.5789, 0.4173], ["O", 0.0196, 0.3935, 0.4474], ["Y", 0.907, 0.0182, 0.4812], ["O", 0.1359, 0.6778, 0.0532], ["O", 0.8629, 0.5776, 0.7478], ["Y", 0.4311, 0.1429, 0.8699], ["Y", 0.8271, 0.7287, 0.5982], ["O", 0.9583, 0.9813, 0.8722], ["O", 0.5779, 0.1891, 0.7529], ["O", 0.5275, 0.5116, 0.9243], ["Y", 0.0071, 0.7676, 0.3623], ["O", 0.7107, 0.0675, 0.4447], ["O", 0.5634, 0.0857, 0.2541], ["Si", 0.5927, 0.8125, 0.4846], ["Si", 0.7333, 0.5572, 0.7922], ["O", 0.9177, 0.2404, 0.5651], ["O", 0.9477, 0.6154, 0.4789], ["Si", 0.6373, 0.4353, 0.9703], ["Si", 0.2173, 0.7377, 0.1642], ["O", 0.4019, 0.4575, 0.1743], ["O", 0.1602, 0.3764, 0.2322], ["O", 0.0382, 0.4829, 0.6562], ["O", 0.3428, 0.6791, 0.1518], ["O", 0.344, 0.1831, 0.2406], ["O", 0.0633, 0.2003, 0.8379], ["O", 0.5623, 0.5129, 0.5357], ["O", 0.1458, 0.2078, 0.502], ["Si", 0.6708, 0.977, 0.9453], ["Y", 0.314, 0.7137, 0.5554], ["O", 0.5843, 0.8964, 0.3724], ["O", 0.9564, 0.1882, 0.3588], ["O", 0.9813, 0.5024, 0.0833], ["Si", 0.0206, 0.2583, 0.4734], ["Si", 0.4341, 0.5817, 0.2029], ["O", 0.2637, 0.0361, 0.9592], ["Y", 0.3072, 0.3232, 0.0874], ["O", 0.7668, 0.961, 0.2648], ["O", 0.3644, 0.8342, 0.9648], ["O", 0.0688, 0.9879, 0.6179], ["Si", 0.8148, 0.1459, 0.0555], ["Si", 0.8352, 0.9237, 0.1502], ["O", 0.2794, 0.9465, 0.5366], ["O", 0.3614, 0.7815, 0.7382], ["Si", 0.2884, 0.7815, 0.8541], ["Si", 0.1412, 0.9209, 0.5232], ["Si", 0.9847, 0.5056, 0.7812], ["Y", 0.6434, 0.0777, 0.6223], ["O", 0.3812, 0.3912, 0.473], ["Si", 0.862, 0.5768, 0.0477], ["O", 0.4915, 0.3797, 0.6957], ["O", 0.0662, 0.9454, 0.3971], ["Y", 0.2883, 0.2583, 0.4016], ["Si", 0.4387, 0.1043, 0.1784], ["Si", 0.6536, 0.0043, 0.3311], ["O", 0.2278, 0.4697, 0.9779], ["Si", 0.1749, 0.5902, 0.9528], ["O", 0.8789, 0.8429, 0.4739], ["O", 0.5588, 0.6137, 0.154], ["O", 0.9336, 0.8284, 0.1779], ["O", 0.7805, 0.2029, 0.1784], ["O", 0.7263, 0.9514, 0.8172], ["O", 0.6972, 0.276, 0.614], ["O", 0.8937, 0.0356, 0.1014], ["O", 0.3023, 0.0827, 0.7209], ["O", 0.2764, 0.6466, 0.8805], ["O", 0.141, 0.7843, 0.5357], ["O", 0.6437, 0.3229, 0.8965], ["O", 0.2086, 0.8666, 0.1121], ["O", 0.6635, 0.4203, 0.1128], ["Si", 0.6228, 0.3203, 0.7437], ["O", 0.4594, 0.6088, 0.3475], ["O", 0.7569, 0.518, 0.9425], ["Y", 0.3698, 0.4683, 0.832], ["Y", 0.002, 0.8071, 0.9436], ["O", 0.8759, 0.226, 0.9672], ["O", 0.5382, 0.9613, 0.9046], ["O", 0.9573, 0.3964, 0.8535], ["O", 0.769, 0.302, 0.3869], ["O", 0.063, 0.5938, 0.8556], ["O", 0.3595, 0.5474, 0.6353], ["O", 0.8823, 0.6856, 0.9774], ["O", 0.9225, 0.358, 0.2198], ["O", 0.4513, 0.1761, 0.0602], ["O", 0.4874, 0.9834, 0.6509], ["O", 0.3523, 0.3065, 0.8943], ["Si", 0.8603, 0.9491, 0.7702], ["Si", 0.796, 0.3173, 0.5312], ["O", 0.398, 0.9775, 0.1506], ["O", 0.6725, 0.8574, 0.5973], ["O", 0.8351, 0.0322, 0.6582], ["O", 0.6582, 0.6914, 0.4526], ["Si", 0.0387, 0.3869, 0.1543], ["O", 0.7372, 0.8912, 0.0439], ["Si", 0.6707, 0.533, 0.1921], ["Si", 0.3089, 0.9335, 0.0456], ["Y", 0.5484, 0.8294, 0.7487], ["Si", 0.9936, 0.2759, 0.9208], ["O", 0.8314, 0.446, 0.5486], ["O", 0.8955, 0.8185, 0.7527], ["O", 0.1727, 0.7192, 0.2905], ["O", 0.3938, 0.1365, 0.5107], ["Si", 0.3616, 0.0426, 0.602], ["O", 0.6931, 0.4429, 0.7379], ["O", 0.1606, 0.8405, 0.8429], ["Y", 0.1339, 0.0415, 0.8001], ["Si", 0.9608, 0.4893, 0.5265], ["O", 0.0694, 0.3027, 0.0453]]}, "run_times": ["r²SCAN and HSE06 on the channel's crystal in our DFT code (8 atoms): 46 s on 16 vCPUs (Intel Xeon).", "melt, quench and vibrations of the glass with PET-MAD, 6 runs (114 atoms): 1,018 to 1,078 s each on 4 vCPUs (Intel Xeon).", "r²SCAN relaxation of the glass in our DFT code, 6 runs (114 atoms): 362 to 572 s each on 16 vCPUs (AMD EPYC, Intel Xeon).", "levels of the glass in our DFT code, once with HSE06 and twice with dielectric-dependent PBE0, 6 runs (114 atoms): 192 to 746 s each on 16 vCPUs (AMD EPYC, Intel Xeon).", "melt and quench of the insulator on the channel with PET-MAD, 10 runs (234 atoms): 440 to 1,219 s each on 16 vCPUs (AMD EPYC, Intel Xeon).", "r²SCAN relaxation of the stack in our DFT code, 10 runs (234 atoms): 242 to 496 s each on 16 vCPUs (AMD EPYC, Intel Xeon)."]}